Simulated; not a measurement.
{"formula": "Rb2PdWS4", "space_group": "Fddd", "property": "orbital make-up of the electronic states", "method": {"name": "r²SCAN+rVV10, with Löwdin's projections of the states", "program": "our DFT code", "known_error": "In our tests on 61 crystals, our DFT code and VASP agreed within 0.05 eV on a centre and 1 point on a share nine times in ten, but another choice of orbitals often changes a share by 10 to 60% of itself, and typically moves a centre by 0.1 eV, or by 0.3 for an early metal's d and 0.7 for a metal's p."}, "notes": ["Our DFT code projects the states on free atoms' orbitals, made orthogonal by Löwdin's method, and our own script averages over energy, so counts and shares are approximate.", "A shell's centre is the mean energy of the middle 80% of its filled states, over all its element's atoms, and its marks are the means around their 10% and 90% points. Its count includes its share of the bonds, so a formally empty shell has one too.", "Energies are from the valence-band top, and states are counted down to −12 eV, or −17 for Rb 4p, W 5d and S 3p. A shell may have gaps between its marks, so its centre is a mean and needn't be a level. Weight in a distant band can pull a mark far out, and the centre too.", "The shares of the highest filled and the lowest empty state are means over any states that are degenerate with them. Those within 0.3 eV can differ, since a flatter band nearby can outweigh that state.", "The rest of the states lies in shells that aren't named, such as most elements' outer s, or in no orbital, as between the atoms. Most metals' empty p shells aren't projected on, so their neighbours' counts and shares take in part of that weight.", "These states are calculated without spin–orbit coupling, which would split Rb 4p and W 5d."], "caution": "The crystal's structure or ground state is in some doubt; see the notes after the results.", "structure": {"origin_choice": 2, "cell": {"a": 5.584, "b": 13.299, "c": 23.324}, "sites": [["Rb", "16g", 0.125, 0.125, 0.3013], ["Pd", "8a", 0.125, 0.125, 0.125], ["W", "8b", 0.125, 0.125, 0.625], ["S", "32h", 0.0976, 0.2748, 0.8195]], "relaxed_in": "r²SCAN+rVV10", "starting_structure": "a calculated one from the Alexandria database"}, "values": {"filled_shells": {"Rb 4p": {"electrons_per_atom": 6.0, "centre_eV": -11.37, "lower_mark_eV": -11.5, "upper_mark_eV": -11.3}, "Pd 4d": {"electrons_per_atom": 9.1, "centre_eV": -2.5, "lower_mark_eV": -4.8, "upper_mark_eV": -0.5}, "W 5d": {"electrons_per_atom": 4.8, "centre_eV": null, "lower_mark_eV": null, "upper_mark_eV": -1.5}, "S 3p": {"electrons_per_atom": 4.7, "centre_eV": -3.44, "lower_mark_eV": -5.0, "upper_mark_eV": -0.8}}, "shares_within_0.3_eV_of_the_valence_band_top_percent": {"S 3p": 58, "Pd 4d": 33, "W 5d": 6, "the rest": 3}, "shares_within_0.3_eV_of_the_conduction_band_bottom_percent": {"W 5d": 53, "S 3p": 33, "Pd 4d": 2, "the rest": 12}, "shares_of_the_highest_filled_state_percent": {"S 3p": 63, "Pd 4d": 29, "W 5d": 6, "the rest": 2}, "shares_of_the_lowest_empty_state_percent": {"W 5d": 51, "S 3p": 26, "Pd 4d": 4, "the rest": 19}}, "ground_state": {"method": "r²SCAN+rVV10", "program": "our DFT code", "energy_above_hull_meV_per_atom": 15, "magnetic_order": "none"}, "notes_on_the_results": {"notes": ["Part of W 5d lies far down, among the s bands, which pull its lower mark down to −9.0 eV, and can pull its centre too, which comes out at −4.05 eV, so neither is given as a value.", "The highest energy at which Rb 4p holds most of the states is −11.18 eV, and the next band begins 5.10 eV above that.", "The remaining notes are on the crystal's structure and ground state.", "At its size, the gap in r²SCAN+rVV10 is typically 20 to 40% too narrow, by our tests, and can be under half the real one."]}, "run_times": {"this_property": ["Our DFT code, r²SCAN+rVV10 single point with density of states (16 atoms, 5×5×5 k-mesh, 11×11×11 k-mesh for the density of states): 43 s on 16 vCPUs (AMD EPYC)."]}}